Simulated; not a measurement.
{"formula": "C12H12ClN3O5", "space_group": "P-1", "property": "spin–orbit splittings at the band edges", "method": {"name": "r²SCAN with spin–orbit coupling", "program": "dft", "known_error": "In our tests on 11 semiconductors with no atom heavier than tellurium, r²SCAN's split-off energies were typically 5% under the measured ones (in Carrier and Wei, arXiv:cond-mat/0403409), while its gaps are usually too narrow, and its spin splittings have had only one test against measurement (Sakano et al., arXiv:1205.3005)."}, "notes": ["The bands, and so the gap, were made self-consistent with spin–orbit coupling, with no atom moved.", "The crystal has an inversion, which with time reversal keeps every level twofold, so no band's spins are split.", "Coordinates of k are in the reciprocal axes of the conventional cell.", "The remaining notes are on the crystal's structure and ground state.", "In a crystal of molecules, the gap in r²SCAN+rVV10 was typically 35 to 45% narrower than by G₀W₀ in our tests."], "structure": {"cell": {"a": 8.903, "b": 9.331, "c": 9.528, "alpha": 63.25, "beta": 66.69, "gamma": 86.06}, "sites": [["C", "2i", 0.0259, 0.0325, 0.2626], ["C", "2i", 0.0389, 0.8262, 0.8054], ["C", "2i", 0.0427, 0.5021, 0.3128], ["C", "2i", 0.0711, 0.0947, 0.5771], ["C", "2i", 0.1355, 0.4826, 0.6306], ["C", "2i", 0.1761, 0.6383, 0.1787], ["C", "2i", 0.2005, 0.8149, 0.71], ["C", "2i", 0.2327, 0.0809, 0.4816], ["C", "2i", 0.297, 0.9398, 0.5486], ["C", "2i", 0.3453, 0.323, 0.6767], ["C", "2i", 0.3553, 0.1483, 0.7824], ["C", "2i", 0.349, 0.5888, 0.133], ["H", "2i", 0.0326, 0.2727, 0.0693], ["H", "2i", 0.1217, 0.7597, 0.4353], ["H", "2i", 0.1499, 0.0178, 0.1906], ["H", "2i", 0.3066, 0.0691, 0.7499], ["H", "2i", 0.2866, 0.1093, 0.9194], ["H", "2i", 0.3053, 0.1796, 0.3569], ["H", "2i", 0.359, 0.501, 0.0847], ["H", "2i", 0.3782, 0.5346, 0.2452], ["H", "2i", 0.406, 0.3619, 0.5387], ["H", "2i", 0.3966, 0.4039, 0.7057], ["H", "2i", 0.4205, 0.9241, 0.4773], ["H", "2i", 0.484, 0.1328, 0.76], ["O", "2i", 0.1519, 0.7781, 0.1138], ["O", "2i", 0.1702, 0.3402, 0.7219], ["O", "2i", 0.1821, 0.5516, 0.9105], ["O", "2i", 0.2407, 0.5964, 0.5093], ["O", "2i", 0.4215, 0.6714, 0.7037], ["N", "2i", 0.0026, 0.235, 0.5121], ["N", "2i", 0.0982, 0.3655, 0.3823], ["N", "2i", 0.2727, 0.67, 0.7792], ["Cl", "2i", 0.5005, 0.7597, 0.9721]], "relaxed_in": "r²SCAN+rVV10", "starting_structure": "a measured one from the Crystallography Open Database"}, "values": {"r²SCAN_gap_without_the_coupling_eV": 2.12, "r²SCAN_gap_with_the_coupling_eV": 2.12, "valence_top_at": "zone-boundary point k = (0, 0.5, 0.5)", "conduction_bottom_at": "Γ", "valence_spin_splitting_meV": 0, "valence_spin_splitting_coefficient_α_eV_Å": 0, "conduction_spin_splitting_meV": 0, "conduction_spin_splitting_coefficient_α_eV_Å": 0}, "ground_state": {"method": "r²SCAN+rVV10", "program": "dft", "energy_above_hull_meV_per_atom": 390, "magnetic_order": "none"}, "notes_on_the_results": {"notes": ["Without the coupling, neither edge is a threefold level that lies clear of the other bands, so no split-off energy is given."]}, "run_times": {"this_property": ["r²SCAN single point, 2 runs (66 atoms): 14 s (18 k-points) and 20 s (64 k-points) on 16 vCPUs (AMD EPYC).", "r²SCAN single point with band energies, 2 runs (66 atoms, 18 k-points): 18 s (bands at 29 k-points) and 26 s (bands at 96 k-points) on 16 vCPUs (AMD EPYC).", "r²SCAN+SOC single point with band energies (66 atoms, 18 k-points, with a search for the band edges over many further k-points): 24 s on 16 vCPUs (AMD EPYC).", "Together these used 27 vCPU-minutes."]}}